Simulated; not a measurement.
{"formula": "NbRuSb", "space_group": "F-43m", "property": "effective masses", "method": {"name": "r²SCAN without spin–orbit coupling or phonons, as the bare bands' conductivity masses, averaged over each edge's carriers at 300 K", "program": "The DFT code and BoltzTraP2 26.3.1", "known_error": "We have no test on the edges of a gap that may lie between d levels, whose masses depend strongly on the functional."}, "notes": ["The distance to the next band is the least at one k-point, among the states within 0.1 eV of the edge.", "Spin–orbit coupling on its heavy atoms can change the masses markedly.", "Spin–orbit coupling splits a degenerate valence top, and in our tests on nine cubic crystals made the holes' density-of-states mass 1.8 times lighter."], "caution": "Some of these results are doubtful; see the notes after them.", "structure": {"cell": {"a": 6.162}, "sites": [["Nb", "4a", 0, 0, 0], ["Ru", "4c", 0.25, 0.25, 0.25], ["Sb", "4b", 0.5, 0.5, 0.5]], "relaxed_in": "r²SCAN", "starting_structure": "a calculated one from the Materials Project"}, "values": {"electron_mass_mₑ": 0.32, "electron_density_of_states_mass_mₑ": 0.67, "effective_density_of_conduction_states_at_300_K_per_cm3": 1.4e+19, "conduction_bottom_at": "X", "distance_to_the_next_conduction_band_eV": 1.18, "hole_mass_mₑ": 0.69, "hole_density_of_states_mass_mₑ": 2.8, "effective_density_of_valence_states_at_300_K_per_cm3": 1.2e+20, "valence_top_at": "L", "distance_to_the_next_valence_band_eV": 0.0}, "ground_state": {"method": "r²SCAN", "program": "dft", "energy_above_hull_meV_per_atom": 0, "magnetic_order": "none"}, "notes_on_the_results": {"notes": ["Two bands meet at the valence top.", "The gap of these bands, 0.57 eV, is well under HSE06's with spin–orbit coupling, 1.00, but HSE06 can overstate the gaps of such compounds, so either may be the nearer.", "The remaining notes are on the crystal's structure and ground state.", "Without spin–orbit coupling, a narrow gap in r²SCAN of a compound of Sb, Te, Hg or Tl can be too wide as well as too narrow."]}, "run_times": {"this_property": ["r²SCAN single point with band energies, 6 runs (3 atoms, 7×7×7 k-mesh): from 4 s (bands at 45 k-points) to 14 s (bands at 320 k-points) on 4 vCPUs (Intel Xeon), summing to 53 s.", "BoltzTraP2, band interpolation and Boltzmann transport (3 atoms, 3 bands, 433 irreducible k-points): 27 s on 4 vCPUs (Intel Xeon).", "Together these used 5.3 vCPU-minutes."]}}